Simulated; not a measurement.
{"formula": "Ga5As3Se3", "space_group": "Pmm2", "property": "point defect", "of": {"defect": "Mg on Ga's site", "site": ["Ga", "2g", 0, 0.3419, 0.0079]}, "method": {"name": "r²SCAN+rVV10 supercell at one k-point, searched from several starting structures in PBEsol, corrected for its size, and set against HSE06's band edges", "program": "VASP 6.6.1, with our DFT code for the band edges and the permittivity, and pydefect 0.10.1 for the correction", "known_error": "Twenty-four acceptors' levels were 0.26 eV from measured ones on average, and mostly too deep, and localised holes were up to 0.8 eV too deep; formation energies were 0.5 eV off for Schottky and Frenkel pairs, nearly all in halides, and a like calculation of neutral oxygen vacancies was 0.8 eV off."}, "notes": ["Only the nearest neighbours are listed, so longer bonds may be left out."], "caution": "Some of these results are doubtful; see the notes after them.", "values": {"host_band_gap_eV": 1.47, "stable_charges": [0, -1], "further_charges_may_be_stable": true, "transition_levels": [{"charges": "0/-1", "above_valence_band_eV": 0.54, "below_conduction_band_eV": 0.93, "kind": "hole localised at the defect"}], "formation_energy_with_fermi_level_at_valence_band_top_eV": {"+1": 0.99, "0": 0.88, "-1": 1.42}, "formation_energy_with_fermi_level_in_mid_gap_eV": 0.68, "growth_for_these_energies": {"favours_the_defect": "most", "chemical_potentials_from_elements_at_0_K_eV": {"Mg": -2.43, "Ga": -0.88}, "in_equilibrium_with": ["the phases into which the crystal would decompose, in its place", "elemental As", "solid GaAs from the Materials Project", "solid Ga₂Se₃ from the Materials Project", "solid MgGa₂Se₄ (structure by analogy)"]}, "unpaired_electrons": {"0": 1, "-1": 0}, "capture_of_a_carrier": {"charge_before": 0, "captures": "electron", "zero_phonon_line_eV": 0.93, "relaxation_energy_eV": 0.34, "mean_phonon_energy_meV": 23, "huang_rhys_factor": 15.3, "classical_barrier_to_nonradiative_capture_eV": 0.25, "emission_peak_if_radiative_eV": 0.58, "emission_width_at_300_K_eV": 0.32}}, "structure": {"cell": {"a": 3.932, "b": 11.768, "c": 5.62}, "sites": [["Ga", "1a", 0, 0, 0], ["Ga", "2g", 0, 0.3419, 0.0079], ["Ga", "2h", 0.5, 0.1695, 0.5033], ["As", "1c", 0.5, 0, 0.2541], ["As", "2g", 0, 0.1718, 0.7573], ["Se", "1b", 0, 0.5, 0.7553], ["Se", "2h", 0.5, 0.3454, 0.2768]], "relaxed_in": "r²SCAN+rVV10", "starting_structure": "a calculated one, made by putting other elements into a structure from the Materials Project or the Crystallography Open Database and relaxing it with the learned potential PET-OMat"}, "ground_state": {"method": "r²SCAN+rVV10", "program": "our DFT code", "energy_above_hull_meV_per_atom": 7, "magnetic_order": "none"}, "notes_on_the_results": {"notes": ["Charges from +1 to −1 were calculated, in a supercell of 55 atoms whose images lie 9.7 Å apart. There, at one mean-value k-point, away from Γ, VASP relaxed eleven defect structures with PBEsol, and then, with r²SCAN+rVV10, the best at each charge that the defect held. A relaxation stops, often at its first step in the second functional, once it is predicted to gain under 4 meV more in the first or 8 meV in the second, and that gain is counted. One that runs out of steps may have up to 50 meV left. The size correction (after Kumagai and Oba) uses a static permittivity of 11.1 to 12.8 by axis. Of three sites it is on the one that is lowest at a charge of −1, by 0.35 and 0.62 eV in PBEsol. Its other charges were started only there, and on another site its levels may differ.", "Aligned by the mean electrostatic potential, HSE06's valence-band top lies 0.28 eV below r²SCAN+rVV10's, and its conduction-band bottom 0.26 eV above r²SCAN+rVV10's, whose gap is 0.93 eV with the supercell's settings. Unless it is said below, a deep level stays put while those edges move, so its depth changes by that edge's shift.", "At the level (0/−1) the hole is localised on a pair of Se that were 3.97 Å apart. Its energy is taken from the orbital that it empties, in the distorted cell with that orbital filled, since r²SCAN would spread it out, and moves with the valence-band top from r²SCAN to HSE06. It isn't known whether the defect can turn positive, since no starting structure put a second hole into the first one's distortion.", "At a charge of −1, it has 3 Se at 2.45 to 2.59 Å and 1 As at 2.58 Å, where Ga had 3 Se at 2.34 to 2.48 Å and 1 As at 2.45 Å. At a charge of 0 the defect has the localised hole. It is shared by two Se, which close from 3.97 to 3.54 Å and hold 50% and 21% of its orbital.", "At a charge of +1 it or the atoms near it can rearrange, but the best such structure that was found misses being stable by 0.11 eV where it comes nearest: it has 3 Se at 2.56 to 2.63 Å and 1 As at 2.58 Å, where Ga had 3 Se at 2.34 to 2.48 Å and 1 As at 2.45 Å, and one Se atom has moved 0.9 Å off its site, and two Se have formed a bond of 2.47 Å.", "These energies put the crystal 7 meV per atom above its competing phases of other formulas, which is within the functional's error, so it is taken as level with them, which narrows the chemical potentials' range or fixes them.", "At a charge of 0 the defect can capture an electron from the conduction-band bottom, which frees 0.93 eV. The atoms then move, by 4.9 amu^½ Å in mass-weighted distance, and give 0.34 eV to phonons, so the emission peaks at 0.58 eV. Of that relaxation, 0.06 eV is the correction for the cell's size, mostly for the ions' polarisation beyond it. The motion and its forces are only those within the cell. By the forces that set off that motion, the phonons' mean energy is 23 meV, and so the Huang–Rhys factor is 15. That makes the band 0.21 eV wide at half its height in the cold, and 0.32 eV at 300 K. The two states' parabolas cross 0.25 eV up, which is the classical barrier to capture without light. Any error in HSE06's gap passes into these energies. Stiff modes rule the phonons' mean energy, so the Huang–Rhys factor is a lower bound. In our tests in GaN, this method's emission peaks were 0.15 to 0.9 eV too low.", "With the Fermi level less than 0.05 eV below the conduction-band bottom its energy is below zero, so it would form until it had pushed the Fermi level back.", "The remaining notes are on the crystal's structure and ground state.", "At its size, the gap in r²SCAN+rVV10 is typically 20 to 40% too narrow, by our tests, and can be under half the real one."]}, "run_times": {"this_property": ["Our DFT code, r²SCAN single point, 2 runs (11 atoms): 19 s (32 k-points) and 36 s (140 k-points) on 4 vCPUs (AMD EPYC).", "Our DFT code, r²SCAN single point with band energies (11 atoms, 100 k-points, bands at 118 k-points): 21 s on 16 vCPUs (AMD EPYC).", "Our DFT code, r²SCAN single point with band energies (11 atoms, 100 k-points, bands at 26 k-points): 25 s on 4 vCPUs (AMD EPYC).", "Our DFT code, HSE06 single point with band energies (11 atoms, 64 k-points, bands at 1 k-point): 3.2 min on 16 vCPUs (Intel Xeon).", "Our DFT code, r²SCAN single point with band energies (11 atoms, 72 k-points, bands at 4 k-points): 24 s on 4 vCPUs (Intel Xeon).", "Our DFT code, r²SCAN DFPT Γ-point phonons, permittivity and Born charges with their ground state (11 atoms, 100 k-points, further k-points of its own for the field's response): 3.0 min on 16 vCPUs (Intel Xeon).", "pydefect, finite-size charge corrections, 13 runs: 2 s each on 4 vCPUs, summing to 26 s.", "Its runs, timed or not, include those on the perfect crystal, and any on an element, but not those behind its hull of competing phases."]}}